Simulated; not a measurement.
{"step": "AlH(CH3)2Cl* + Ir(CO)3* → Ir(CH3)(CO)3* + AlH(CH3)Cl*", "face": "IrAl(110)", "about": "Part of a network of reactions for the thermal atomic layer deposition of IrAl on itself. The slab was cut from the crystal at rev-vdW-DF2's lattice (a = 3.006 Å), and is 6.5 Å thick, with its lowest 50% of atoms held and Al and Ir outermost. In rev-vdW-DF2 it had the lowest surface energy, by only 1 to 3%, of 8 endings of 5 low-index faces that aren't polar, each in its smallest cell, at chemical potentials midway between those of the film's equilibria with its two neighbouring solids. In rev-vdW-DF2's tests of this slab with Cl, CO and an adatom, a finer k-mesh than the energies' moved an energy of adsorption by up to 0.04 eV (2.2%), a wider cell (where the site was the same) by 0.02 eV (1.0%), and more held layers by 0.08 eV (4.1%), where the percentages are of those energies' mean size.", "method": "Plane-wave PAW DFT in our DFT code. rev-vdW-DF2 made the structures and vibrations, from starts that learned potentials proposed, and r²SCAN+rVV10, optB88-vdW and RPBE are single points on those structures. optB88-vdW is close kin to rev-vdW-DF2, so their agreement shows little, and RPBE has no dispersion, so it binds large fragments too weakly. A star marks what is adsorbed. Each fragment is alone in its cell on a clean face, where a film that grows is crowded and rough. Energies are electronic, with no zero-point energy unless they say so. The slab is Al56Ir56, with its lowest 56 atoms held, in a cell of 1.79 nm² by 25 Å, with a dipole correction. Its k-mesh is 2×2 shifted for structures and 2×2 shifted for energies, which are extrapolated from a Gaussian smearing of 0.2 eV. Each energy had a search for lower electronic states. rev-vdW-DF2's also tested for a magnet, and the other methods have spin only where it found one. Wavenumbers are with the slab held still, so by the reduced mass the stretch of a bond to one of its atoms is too low, by up to about half where that atom is much the lighter. Reactants and products are each at their lowest found, and apart, from runs that aren't among those timed here. Atoms count as bonded within 1.22 times the sum of their covalent radii plus 0.1 Å, and hollows of different stacking aren't told apart.", "search": "The learned potential PET-MAD began 36 scans and 80 guesses with the bonds half made, and refined the lowest, which it also tried at 24 other places. Another learned potential climbed from 32 copies of the lowest tops. DFT tried 1 of the lowest paths, and a lower one may exist. Moves between sites and conformers are taken to be faster than the step. One calculator jumped between all these structures, which is the likely cause of any warning on its trajectory's energy.", "known_errors": ["Against 15 barriers of small molecules on Ru, Rh, Ir and NiAl, derived from measurements (three are those of functionals that match molecular beams, one of them RPBE), the mean absolute error was 0.41 eV (46% of the mean size) in rev-vdW-DF2, 0.50 (55%) in r²SCAN+rVV10, 0.35 (39%) in optB88-vdW and 0.16 (18%) in RPBE. On average rev-vdW-DF2 put the 7 from the gas 0.56 eV (77%) too low, the 5 splittings on the surface 0.29 eV (31%) too low and the 3 recombinations 0.28 eV (22%) too high. In rev-vdW-DF2, 29 differences between them of over 0.2 eV (0.87 on average) were 58% off, and 86% had the right sign. So rev-vdW-DF2 missed our pass mark (0.2 eV and 25%, with differences under 50% off and 85% right in sign). RPBE met it. Trends between faces are barely tested. No measured case had a halogen, a precursor or a large ligand, or was on Mo or a silicide.", "In all 26 whole reactions that were checked against tabulated enthalpies (of metal halides, carbonyls and RuO₄), all four methods put the way from the gaseous precursor to the film too far uphill, by a mean 1.6 to 1.9 eV a molecule (47% to 57% of the mean size). Their spread doesn't show this error, and how it's shared among the steps is unknown.", "A random 162 steps were searched again on PET-MAD alone, about three times as hard and from another seed. In rev-vdW-DF2 its top was over 0.1 eV lower (about 14% of a typical barrier) in 24, and that much higher in 11. Only 10 of the lower ones were converged saddles that lead to the products, and those were at most 0.5 eV lower.", "As a test of the program alone, VASP made r²SCAN+rVV10 single points on the same structures for 1099 steps of smaller fragments without spin. Its barriers differed from our DFT code's by a mean 0.004 eV (0.6% of their mean size), and by at most 0.03."], "outcome": "The top is a saddle that was converged on DFT's forces, with a negative curvature along its mode. DFT relaxations from its two sides gave the structures before and after it. Those could stop at 0.05 eV/Å, so either may be a shelf and no true minimum.", "top_above_the_reactants_eV": {"rev-vdW-DF2": 1.56, "r²SCAN+rVV10": 1.66, "optB88-vdW": 1.48, "RPBE": 1.64, "range": "0.18 eV, 11% of their mean size (0.18 eV without RPBE)"}, "reaction_energy_eV": {"rev-vdW-DF2": -0.17, "r²SCAN+rVV10": -0.19, "optB88-vdW": -0.22, "RPBE": -0.28, "range": "0.11 eV, 51% of their mean size (0.05 eV without RPBE)", "signs": "agree"}, "rates": {"about": "By transition-state theory, at kT/h over the highest in free energy of the top and the two sides, with no tunnelling, diffusion or count of equivalent paths. Where two fragments meet, a constant is per site, and is to be multiplied by both coverages. The adsorbate's atoms vibrate harmonically on a rigid slab, with imaginary modes and those under 50 cm⁻¹ raised to that, which understates the entropy of what is loosely bound.", "°C": [200, 300, 400], "forward": {"rev-vdW-DF2_zero_point_change_to_the_top_eV": -0.05, "rev-vdW-DF2_prefactor_over_the_top_at_300_°C_per_s": "2.2e+13", "log10_rate_constant_per_s": {"rev-vdW-DF2": [-2.8, 0.0, 2.1], "r²SCAN+rVV10": [-3.9, -0.8, 1.3], "optB88-vdW": [-2.0, 0.7, 2.7], "RPBE": [-3.7, -0.7, 1.5], "range": [1.9, 1.5, 1.4], "range_without_RPBE": [1.9, 1.5, 1.4]}}, "backward": {"rev-vdW-DF2_zero_point_change_to_the_top_eV": -0.06, "rev-vdW-DF2_prefactor_over_the_top_at_300_°C_per_s": "6.8e+12", "log10_rate_constant_per_s": {"rev-vdW-DF2": [-5.0, -1.8, 0.4], "r²SCAN+rVV10": [-6.3, -2.9, -0.5], "optB88-vdW": [-4.7, -1.6, 0.6], "RPBE": [-7.1, -3.6, -1.1], "range": [2.4, 2.0, 1.7], "range_without_RPBE": [1.6, 1.3, 1.1]}}}, "in_rev-vdW-DF2": {"apart": {"AlH(CH3)2Cl*": "Al to 2 Al and 2 Ir; C to 1 Ir; Cl to 1 Al; H to 1 Ir", "Ir(CO)3*": "Ir to 2 Al and 2 Ir; C to 1 Ir (×2)", "AlH(CH3)Cl*": "Al to 2 Al and 2 Ir; Cl to 1 Al; H to 1 Ir", "Ir(CH3)(CO)3*": "Ir to 1 Al and 2 Ir; C to 1 Ir (×2)"}, "along_the_path": {"before": {"eV_against_the_top_on_the_structures_mesh": -1.39, "parting_Al1–C6_Å": 1.95, "forming_C6–Ir12_Å": 4.77, "bonded": "Al to 2 Al and 2 Ir; C to 1 Ir (×3); Cl to 1 Al; H to 1 Ir; Ir to 2 Al and 2 Ir"}, "top": {"eV_against_the_top_on_the_structures_mesh": 0.0, "parting_Al1–C6_Å": 2.16, "forming_C6–Ir12_Å": 2.5, "bonded": "Al to 1 Al and 1 Ir; H to 1 Ir; Ir to 2 Al and 2 Ir; C to 1 Ir (×2)"}, "after": {"eV_against_the_top_on_the_structures_mesh": -1.34, "parting_Al1–C6_Å": 4.36, "forming_C6–Ir12_Å": 2.18, "bonded": "Al to 2 Al and 2 Ir; Cl to 1 Al; H to 1 Ir; Ir to 2 Al and 2 Ir; C to 1 Ir (×2)"}}, "at_the_top": {"bonds_to_the_slab_Å": {"Al1–Ir(s)": [2.72], "Al1–Al(s)": [3.03], "H11–Ir(s)": [1.63], "Ir12–Al(s)": [2.44, 2.62], "Ir12–Ir(s)": [2.86, 2.88], "C13–Ir(s)": [2.06], "C17–Ir(s)": [2.02]}, "own_bonds_Å": {"Al1–C2": 1.98, "Al1–C6": 2.16, "Al1–Cl10": 2.18, "C6–Ir12": 2.5, "Ir12–C13": 2.08, "C13–O14": 1.18, "Ir12–C15": 1.9, "C15–O16": 1.15, "Ir12–C17": 2.15, "C17–O18": 1.18}, "bader_charge_e": -1.04, "bader_charges_e": {"Al1": 2.21, "C2": -0.72, "C6": -0.59, "Cl10": -0.81, "Ir12": -0.35, "C13": 0.81, "O14": -1.1, "C15": 0.97, "O16": -1.09, "C17": 0.79, "O18": -1.09}, "work_function_eV": {"clean": 5.18, "with_it": 5.58}, "d_band_centre_of_the_bonded_atoms_when_clean_eV": -1.7, "largest_move_of_a_slab_atom_Å": 0.21, "wavenumbers_cm-1": "404i 31 41 47 50 66 73 79 89 99 111 129 137 144 166 184 199 200 213 218 281 309 378 395 411 419 442 460 470 483 490 521 579 589 631 641 662 784 892 1161 1243 1351 1382 1385 1790 1812 2007 2011 2905 2961 2980 3001 3140 3160", "structure_Å": "Al1 0.00 0.00 2.46; C2 0.52 1.82 3.04; H3 1.59 2.01 2.87; H4 -0.05 2.66 2.64; H5 0.36 1.80 4.14; C6 -2.08 -0.22 2.99; H7 -1.82 -1.11 2.43; H8 -2.28 -0.31 4.06; H9 -2.23 0.76 2.52; Cl10 1.25 -1.47 3.47; H11 0.12 -1.74 1.24; Ir12 -4.12 -1.06 1.82; C13 -4.96 0.83 1.98; O14 -5.15 1.59 2.87; C15 -5.28 -1.70 3.18; O16 -6.01 -2.09 3.98; C17 -3.01 -2.90 1.93; O18 -2.72 -3.60 2.84; Al(s) -0.29 1.70 -0.03; Ir(s) -0.26 -0.90 -0.10; Al(s) -5.40 -1.94 -0.07; Al(s) -2.68 -0.03 -0.12; Ir(s) -2.79 -2.75 -0.07; Ir(s) -5.22 0.81 -0.07"}}, "notes": ["Whatever has over nine atoms other than H is in a wider cell than the rest. Each energy is taken against its own cell's clean slab."], "notes_on_the_results": {"doubts": ["AlH(CH3)2Cl* is 1.25 eV higher in rev-vdW-DF2 in the lowest pose found with no bond past the usual limit."]}, "run_times": ["a search for a fragment's poses with the learned potential PET-MAD (123 atoms): 706 s on 16 vCPUs (AMD EPYC).", "a search for a step's saddles with the learned potential PET-MAD (130 atoms): 5,317 s on 16 vCPUs (Intel Xeon).", "rev-vdW-DF2 search for a saddle and its ends in our DFT code, with the learned potential PET-MAD choosing the steps (130 atoms): 4,029 s on 16 vCPUs (Intel Xeon).", "rev-vdW-DF2 relaxation of a slab in our DFT code (112 atoms): 81 s on 16 vCPUs (AMD EPYC).", "rev-vdW-DF2 single point on a slab in our DFT code, with a search for lower electronic states, 3 runs (112 to 130 atoms): 57 to 559 s each on 16 vCPUs (AMD EPYC, Intel Xeon).", "r²SCAN+rVV10 single point on a slab in our DFT code, with a search for lower electronic states, 2 runs (112 to 130 atoms): 235 to 245 s each on 16 vCPUs (AMD EPYC).", "optB88-vdW single point on a slab in our DFT code, with a search for lower electronic states, 2 runs (112 to 130 atoms): 72 to 75 s each on 16 vCPUs (AMD EPYC).", "RPBE single point on a slab in our DFT code, with a search for lower electronic states, 2 runs (112 to 130 atoms): 50 to 159 s each on 16 vCPUs (AMD EPYC, Intel Xeon).", "searches for saddles and their ends with a learned potential, and not DFT (130 atoms): 52 s on one shared H100.", "rev-vdW-DF2 force constants of an adsorbate by finite differences in our DFT code, 3 runs (130 atoms): 930 to 1,687 s each on 16 vCPUs (AMD EPYC, Intel Xeon)."]}